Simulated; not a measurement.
{"formula": "Pd2PtZn6", "space_group": "C2/c", "property": "orbital make-up of the electronic states", "method": {"name": "r²SCAN, with Löwdin's projections of the states", "program": "our DFT code", "known_error": "In our tests on 61 crystals, our DFT code and VASP agreed within 0.05 eV on a centre and 1 point on a share nine times in ten, but another choice of orbitals often changes a share by 10 to 60% of itself, and typically moves a centre by 0.1 eV, or by 0.3 for an early metal's d and 0.7 for a metal's p."}, "notes": ["Our DFT code projects the states on free atoms' orbitals, made orthogonal by Löwdin's method, and our own script averages over energy, so counts and shares are approximate.", "A shell's centre is the mean energy of the middle 80% of its filled states, over all its element's atoms, and its marks are the means around their 10% and 90% points. Its count includes its share of the bonds, so a formally empty shell has one too.", "In our tests against measurement (in arXiv:1505.05245 and arXiv:2007.11150), r²SCAN put the d states of Zn and Cd 1.6 to 3.2 eV too high.", "Energies are from the Fermi level, and states are counted down to −12 eV, or −17 for Zn 3d. A shell may have gaps between its marks, so its centre is a mean and needn't be a level. Weight in a distant band can pull a mark far out, and the centre too.", "Densities of states are of both spins, and are converged to about 5%, except beside narrow peaks and in dips. Those at the Fermi level are averaged over about 0.1 eV, so beside a steep edge they take in its tail.", "These states are calculated without spin–orbit coupling, which would split Pt 5d."], "caution": "Some of these results are doubtful; see the notes after them.", "values": {"filled_shells": {"Pd 4d": {"electrons_per_atom": 9.6, "centre_eV": -3.55, "lower_mark_eV": -5.8, "upper_mark_eV": -2.3}, "Pt 5d": {"electrons_per_atom": 9.4, "centre_eV": -3.74, "lower_mark_eV": -6.4, "upper_mark_eV": -2.2}, "Zn 3d": {"electrons_per_atom": 10.0, "centre_eV": -7.76, "lower_mark_eV": -8.3, "upper_mark_eV": -7.0}}, "states_at_the_fermi_level_per_eV_per_atom": 0.22, "mean_states_per_eV_per_atom_in_ranges_from_the_fermi_level": {"−1.5 to 0 eV": 0.25, "−0.3 to 0 eV": 0.19, "0 to 0.3 eV": 0.27, "0 to 1.5 eV": 0.25}, "shares_at_the_fermi_level_percent": {"Pd 4d": 13, "Pt 5d": 8, "Zn 3d": 2, "the rest": 77}, "states_at_the_fermi_level_per_eV_per_atom_of_its_element": {"Pd 4d": 0.13, "Pt 5d": 0.16, "Zn 3d": 0.005}}, "structure": {"cell": {"a": 12.391, "b": 8.927, "c": 4.623, "beta": 98.98}, "sites": [["Pd", "8f", 0.1682, 0.124, 0.0815], ["Pt", "4e", 0, 0.3724, 0.25], ["Zn", "8f", 0.0565, 0.1239, 0.5254], ["Zn", "8f", 0.1105, 0.375, 0.8067], ["Zn", "8f", 0.2219, 0.3742, 0.3596]], "relaxed_in": "r²SCAN", "starting_structure": "a calculated one from the Alexandria database"}, "ground_state": {"method": "r²SCAN", "program": "our DFT code", "energy_above_hull_meV_per_atom": 13, "magnetic_order": "none"}, "notes_on_the_results": {"notes": ["Within 1.5 eV of the Fermi level the density of states, per eV and atom and averaged over about 0.1 eV, is highest (0.36) at −1.35 eV. Within 1.5 eV of the Fermi level it is lowest (0.17) at −0.40 eV.", "The rest of the states lies in shells that aren't named, such as most elements' outer s, or in no orbital, as between the atoms. At the Fermi level it is so large that the named shells are a poor description. Most metals' empty p shells aren't projected on, so their neighbours' counts and shares take in part of that weight."]}, "run_times": {"this_property": ["Our DFT code, r²SCAN single point with density of states (18 atoms, 200 k-points, 1,215-point k-mesh for the density of states): 86 s on 16 vCPUs (Intel Xeon)."]}}